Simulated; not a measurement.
{"formula": "Pb2O3", "space_group": "P2_1/c", "property": "the gap and the moments in HISS, a hybrid with two range separations", "method": {"name": "a middle-range hybrid, starting from the crystal as relaxed in r²SCAN", "program": "dft", "run_in": "HISS", "in_general": "HISS has exact exchange only at middle range (Lucero et al., 2012). Spin–orbit coupling and zero-point motion are left out. Allowing for those, in our tests it usually beat HSE06 in main-group semiconductors above 1.5 eV (tetrahedral ones mostly within 0.3), copper and silver halides, and wide-gap ionic crystals, though there it stays too narrow. Narrower gaps were too wide, and transition-metal oxides' by up to 3 eV. The DFT code gives the levels and the moments, and our own scripts find the band edges among them.", "caveats": ["Spin–orbit coupling, which is left out, may narrow this gap. In our tests on 186 insulators with lead, pooled over methods from PBE and r²SCAN to hybrids and G₀W₀, it took 0.3 eV off the gap in the median, and up to 1.4.", "The authors of HISS fitted its three parameters partly to the band gaps of a small set of solids, and this crystal may have been among them."]}, "notes": ["The DFT code calculated the crystal as relaxed in r²SCAN, with no atom moved, in HISS, which has exact exchange only at middle range, on PBE: at most 36%, where two electrons are 0.8 Å apart, and none where they meet or are far apart."], "values": {"band_gap_by_HISS_in_eV": 2.39, "excess_of_the_least_direct_gap_over_the_band_gap_by_HISS_in_eV": 0.21}, "structure": {"cell": {"a": 7.601, "b": 5.673, "c": 7.879, "beta": 113.02}, "sites": [["Pb", "4e", 0.0871, 0.2457, 0.1165], ["Pb", "4e", 0.3876, 0.7423, 0.8499], ["O", "4e", 0.0629, 0.0697, 0.3584], ["O", "4e", 0.1907, 0.5899, 0.551], ["O", "4e", 0.3677, 0.1272, 0.7621]], "relaxed_in": "r²SCAN", "starting_structure": "a calculated one from the Materials Project"}, "notes_on_the_results": {"notes": ["Band gap (HISS): 2.39 eV, indirect, from a point near k = (0, 0.2, 0) to the zone-boundary point k = (0.5, 0, 0). The least direct gap is 2.59 eV, at the zone-boundary point k = (0.5, 0, 0). Spin–orbit coupling, which is left out, may narrow this gap. In our tests on 186 insulators with lead, pooled over methods from PBE and r²SCAN to hybrids and G₀W₀, it took 0.3 eV off the gap in the median, and up to 1.4. r²SCAN's own gap is 1.41 eV, and its least direct gap is 1.53 eV. Here k is in the reciprocal axes of the conventional cell."]}, "run_times": {"this_calculation": ["HISS single point with band energies (20 atoms, 75 k-points, bands at 8 k-points): 6.3 min on 16 vCPUs (AMD EPYC)."]}}